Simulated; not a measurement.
{"formula": "LaInBi3", "space_group": "P2_1/m", "property": "orbital make-up of the electronic states", "method": {"name": "r²SCAN+rVV10, with Löwdin's projections of the states", "program": "our DFT code", "known_error": "In our tests on 61 crystals, our DFT code and VASP agreed within 0.05 eV on a centre and 1 point on a share nine times in ten, but another choice of orbitals often changes a share by 10 to 60% of itself, and typically moves a centre by 0.1 eV, or by 0.3 for an early metal's d and 0.7 for a metal's p."}, "notes": ["Our DFT code projects the states on free atoms' orbitals, made orthogonal by Löwdin's method, and our own script averages over energy, so counts and shares are approximate.", "A shell's centre is the mean energy of the middle 80% of its filled states, over all its element's atoms, and its marks are the means around their 10% and 90% points. Its count includes its share of the bonds, so a formally empty shell has one too.", "Energies are from the Fermi level, and states are counted down to −12 eV, or −17 for La 5d, In 5s, In 5p, Bi 6s and Bi 6p. A shell may have gaps between its marks, so its centre is a mean and needn't be a level. Weight in a distant band can pull a mark far out, and the centre too.", "Densities of states are of both spins, and are converged to about 5%, except beside narrow peaks and in dips. Those at the Fermi level are averaged over about 0.1 eV, so beside a steep edge they take in its tail.", "The rest of the states lies in shells that aren't named, such as most elements' outer s, or in no orbital, as between the atoms. Most metals' empty p shells aren't projected on, so their neighbours' counts and shares take in part of that weight.", "The d shell of La is wide enough to take in part of the neighbours' states, so its weight in the filled states and at the Fermi level can be too high.", "The f shell of La is empty in the free atom, so its count is mixed in from other states, and its weight in the filled states and at the Fermi level depends much on the projection.", "These states are calculated without spin–orbit coupling, which would split Bi 6p and In 5p."], "values": {"filled_shells": {"La 5d": {"electrons_per_atom": 2.1, "centre_eV": -2.35, "lower_mark_eV": null, "upper_mark_eV": -0.6}, "La 4f": {"electrons_per_atom": 0.2, "centre_eV": -1.2, "lower_mark_eV": -4.1, "upper_mark_eV": -0.2}, "In 5s": {"electrons_per_atom": 1.6, "centre_eV": -4.66, "lower_mark_eV": -6.6, "upper_mark_eV": -1.1}, "In 5p": {"electrons_per_atom": 1.5, "centre_eV": null, "lower_mark_eV": null, "upper_mark_eV": -0.8}, "Bi 6s": {"electrons_per_atom": 1.8, "centre_eV": -10.82, "lower_mark_eV": -12.3, "upper_mark_eV": -7.0}, "Bi 6p": {"electrons_per_atom": 3.2, "centre_eV": -2.49, "lower_mark_eV": -5.6, "upper_mark_eV": -0.7}}, "states_at_the_fermi_level_per_eV_per_atom": 0.32, "mean_states_per_eV_per_atom_in_ranges_from_the_fermi_level": {"−1.5 to 0 eV": 0.58, "−0.3 to 0 eV": 0.34, "0 to 0.3 eV": 0.37, "0 to 1.5 eV": 0.64}, "shares_at_the_fermi_level_percent": {"Bi 6p": 54, "La 5d": 15, "In 5p": 10, "In 5s": 9, "La 4f": 5, "Bi 6s": 4, "the rest": 3}, "states_at_the_fermi_level_per_eV_per_atom_of_its_element": {"La 5d": 0.23, "La 4f": 0.081, "In 5s": 0.14, "In 5p": 0.15, "Bi 6s": 0.021, "Bi 6p": 0.28}}, "structure": {"cell": {"a": 6.194, "b": 6.709, "c": 8.009, "beta": 104.19}, "sites": [["La", "2e", 0.2273, 0.25, 0.3723], ["In", "2e", 0.372, 0.25, 0.8128], ["Bi", "2a", 0, 0, 0], ["Bi", "2e", 0.6666, 0.25, 0.1828], ["Bi", "2e", 0.7988, 0.25, 0.5891]], "relaxed_in": "r²SCAN+rVV10", "starting_structure": "a calculated one from the Alexandria database"}, "ground_state": {"method": "r²SCAN+rVV10", "program": "our DFT code", "energy_above_hull_meV_per_atom": 122, "magnetic_order": "none"}, "notes_on_the_results": {"notes": ["Part of In 5p lies far down, among the s bands, which pull its lower mark down to −11.4 eV, and can pull its centre too, which comes out at −3.60 eV, so neither is given as a value.", "Part of La 5d lies far down, among the s bands, which pull its lower mark down to −8.4 eV, so that isn't given as a value.", "Within 1.5 eV of the Fermi level the density of states, per eV and atom and averaged over about 0.1 eV, is highest (1.00) at +1.30 eV. Within 1.5 eV of the Fermi level it is lowest (0.30) at +0.05 eV."]}, "run_times": {"this_property": ["Our DFT code, r²SCAN+rVV10 single point with density of states (10 atoms, 180 k-points, 990-point k-mesh for the density of states): 94 s on 16 vCPUs (Intel Xeon)."]}}